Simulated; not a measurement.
{"formula": "NiIrSe6", "space_group": "P-1", "property": "relaxed structure and formation energy", "method": {"name": "r²SCAN", "program": "dft", "known_error": "On compounds other than oxides and halides in our tests, it missed measured formation enthalpies by 0.06 eV per atom and volumes by 1.6% on average. Its competing phases and elements may have used any of our builds. Put on one zero, their energies agreed within 0.13 meV per atom in nine of ten, but about one magnetic run in fifty ended in another state."}, "notes": ["A learned potential took the relaxation's first steps, and DFT finished it. No distortion of lower symmetry was looked for, except any that an order of spins or orbitals brings, so the crystal may be unstable against one.", "The values with spin–orbit coupling rest on a further run, with no atom moved and the spins started along c. All the others leave it out.", "The hull is built from a list of measured and predicted phases of these elements, in the same method. Most of those were relaxed by a learned potential and then loosely by DFT, which in a few left the potential's cell as it was.", "In our tests the cohesive energies of 22 transition metals missed by 0.4 eV per atom on average, and a compound carries its elements' errors in proportion.", "A label such as Se1 counts that element's sites, in the structure's order.", "The formation energy is relative to ferromagnetic fcc Ni, fcc Ir and trigonal Se.", "Our list of phases has no other structure of this formula, so none was compared.", "Its gap is called direct or indirect in the zone of the magnetic cell, which is twice as large as the crystal's primitive cell and folds its bands.", "r²SCAN can choose the wrong magnetic order, or give one to a crystal that really has none."], "caution": "Some of these results are doubtful; see the notes after them.", "structure": {"cell": {"a": 5.804, "b": 5.827, "c": 5.994, "alpha": 100.96, "beta": 111.43, "gamma": 91.23}, "sites": [["Ni", "1a", 0, 0, 0], ["Ir", "1e", 0.5, 0.5, 0], ["Se", "2i", 0.064, 0.3397, 0.8804], ["Se", "2i", 0.3201, 0.8608, 0.8783], ["Se", "2i", 0.4401, 0.3436, 0.5656]], "relaxed_in": "r²SCAN", "before_relaxation": {"source": "a calculated one from the Alexandria database", "space_group": "P-1", "cell": {"a": 5.836, "b": 5.884, "c": 6.031, "alpha": 101.94, "beta": 111.02, "gamma": 91.27}, "sites": [["Ni", "1a", 0, 0, 0], ["Ir", "1e", 0.5, 0.5, 0], ["Se", "2i", 0.0628, 0.3362, 0.8769], ["Se", "2i", 0.3202, 0.8575, 0.8778], ["Se", "2i", 0.4523, 0.3395, 0.5681]]}}, "values": {"formation_energy_eV_per_atom": -0.22, "energy_above_hull_meV_per_atom": 65, "cohesive_energy_eV_per_atom": 3.59, "band_gap_eV": 0.2, "gap_is_direct": false, "least_direct_gap_eV": 0.44, "density_g_per_cm3": 6.53, "volume_Å3_per_atom": 23.04, "magnetic_order": "antiferromagnetic", "kind_of_order_is_decided_in_this_method": true, "net_moment_μB_per_formula_unit": 0.0, "formation_energy_with_spin_orbit_eV_per_atom": -0.218, "band_gap_with_spin_orbit_eV": 0.19, "dimensions_of_bonding": 3, "is_polar": false, "nearest_neighbours_Å": {"Ni–Se": 2.3, "Se–Se": 2.31, "Ir–Se": 2.47}, "neighbours": {"Ni": "4 Se (2 at 2.30 and 2 at 2.34 Å) [NiSe₄ square, angles 87 to 93°]", "Ir": "6 Se (2 at 2.47 and 4 at 2.48 Å) [IrSe₆ octahedron, angles 85 to 95°]", "Se1": "1 Ni at 2.30 Å, 1 Se at 2.43 Å and 1 Ir at 2.47 Å", "Se2": "1 Ni at 2.34 Å, 1 Se at 2.42 Å and 1 Ir at 2.48 Å", "Se3": "1 Se at 2.31 Å and 1 Ir at 2.48 Å (Se–Se–Ir 105°)"}, "lowest_mixture_of_other_formulas": [{"formula": "Ir3Se8", "space_group": "R-3", "share_of_atoms": 0.458, "formation_energy_eV_per_atom": -0.354, "structure_is_from": "the Materials Project"}, {"formula": "NiSe2", "space_group": "Pa-3", "share_of_atoms": 0.375, "formation_energy_eV_per_atom": -0.325, "structure_is_from": "the Materials Project"}, {"formula": "Se", "share_of_atoms": 0.167}], "energy_above_that_mixture_meV_per_atom": 65}, "notes_on_the_results": {"notes": ["Through its 4 Se, Ni shares corners with 4 Ir. Through its 6 Se, Ir shares corners with 4 Ni.", "Spin–orbit coupling changes the gap by at most a third, and on average narrows the direct gaps by under a third of the least one, so the bands are taken not to be inverted by it. Its band edges weren't searched for again with spin–orbit coupling, so its gap with that may be too wide.", "In r²SCAN, a gap as narrow as this crystal's is often half the real one, or less."]}, "run_times": {"relaxation_and_ground_state": ["The learned potential PET-OMat, first guess at the structure, which DFT may not use (8 atoms): 10 s on 4 vCPUs (AMD EPYC).", "r²SCAN single point (8 atoms, 60 k-points, spin-polarised): 17 s on 4 vCPUs (AMD EPYC).", "r²SCAN single point, 24 runs: from 8 s (8 atoms, 280 k-points, light settings) to 88 s (16 atoms, 288 k-points, spin-polarised) on 16 vCPUs (AMD EPYC), summing to 14 min.", "r²SCAN relaxation, 2 runs (spin-polarised): 50 s (8 atoms, 240 k-points, 8 steps) and 3.2 min (16 atoms, 288 k-points, 6 steps) on 16 vCPUs (AMD EPYC).", "r²SCAN single point with band energies, 4 runs (16 atoms, spin-polarised): from 20 s (36 k-points, bands at 14 k-points) to 2.3 min (288 k-points, bands at 211 k-points) on 16 vCPUs (AMD EPYC), summing to 5.8 min.", "r²SCAN+SOC single point with band energies (16 atoms, 36 k-points, bands at 14 k-points): 58 s on 16 vCPUs (AMD EPYC).", "Together these used 6.7 vCPU-hours."]}}